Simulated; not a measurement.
{"formula": "CsNpOsO6", "space_group": "Imma", "property": "Mössbauer parameters", "of": {"nucleus": "189Os"}, "method": {"name": "r²SCAN", "program": "dft", "known_error": "These runs use the DFT code's usual PAW data, as the ground state did."}, "notes": ["The parameters are for atoms at rest. Velocities are for the γ ray of 36.2 keV. The coupling is eQVzz, for the ground level's tabulated quadrupole moment Q of +860 mb (Stone, IAEA, INDC(NDS)-0833, 2021).", "The hyperfine field rests on the calculated magnetic order, leaves out its orbital and dipolar parts, which can be as large, and isn't given as a value. It has hardly been tested at this nucleus, and may be several times off.", "The isomer shift is against a source of ¹⁸⁹Ir, from the density at the nucleus by a straight line that is fitted to the measured shifts of 5 sites. So few sites, none of them in an alloy, make the known error itself unsure, and three of them are complex ions, which we calculated in salts of our own choice. We haven't compared this nucleus's calculated couplings with measured ones.", "Spin–orbit coupling is left out, which can move the gradients at and beside Np and Os. In our tests it moved some heavy elements' by next to nothing, and Bi's in Bi₂Se₃ by over half.", "The gradients are those of the magnetic state, whose order, uneven filling of the orbitals or slight distortion can give a site a gradient or an asymmetry that the structure's symmetry forbids.", "The gradient at Os depends on how its open d shell is filled, which spin–orbit coupling, left out here, can change. In our tests on four salts of Fe with nearly degenerate d orbitals, the splittings were mostly 1.6 to 3 times too large.", "The remaining notes are on the crystal's structure and ground state.", "A partly filled 5f shell has several states in r²SCAN, and a calculation can end in one that is up to 0.1 eV per atom above the lowest, with another gap and another ranking of the magnetic orders.", "The ground state's moments on neptunium are the spins alone, without the orbital moments that spin–orbit coupling brings. The real moments on neptunium, and their order, may be quite different, or they may vanish.", "r²SCAN puts the filled 5f levels of neptunium too high and the empty ones too low, so the real gap may be much wider than r²SCAN's, as it was by 1.5 to 2 eV in our tests of three dioxides.", "The ground state's two gaps alone don't show whether spin–orbit coupling has inverted the bands.", "With spin–orbit coupling a gap in r²SCAN is usually too narrow, unless the bands are inverted, so it needn't be nearer the real one than the gap without.", "The magnetic orders were compared without spin–orbit coupling, which is strong on Os, and can change which is lowest.", "r²SCAN can choose the wrong magnetic order, or give one to a crystal that really has none."], "caution": "The crystal's structure or ground state is in some doubt; see the notes after the results.", "values": {"sites": {"Os": {"isomer_shift_mm_per_s": -0.23, "quadrupole_coupling_mm_per_s": -12.41, "Vzz_1e21_V_per_m2": -17.4, "asymmetry": 0.17, "Vzz_axis": "towards a neighbouring O", "contact_hyperfine_field_T": null}}}, "structure": {"cell": {"a": 7.284, "b": 7.768, "c": 10.551}, "sites": [["Cs", "4e", 0, 0.25, 0.6105], ["Np", "4a", 0, 0, 0], ["Os", "4c", 0.25, 0.25, 0.25], ["O", "4e", 0, 0.25, 0.2945], ["O", "4e", 0, 0.25, 0.9238], ["O", "16j", 0.2037, 0.0722, 0.1238]], "relaxed_in": "r²SCAN", "starting_structure": "a calculated one from the Alexandria database"}, "ground_state": {"method": "r²SCAN", "program": "dft", "energy_above_hull_meV_per_atom": 0, "magnetic_order": "antiferromagnetic"}, "notes_on_the_results": {"notes": ["At Os the calculation gives a contact hyperfine field of size 78.9 T.", "By Löwdin's projections in the DFT code, Os's d orbitals hold 5.69 electrons, and dxy + dx²−y² − (dxz + dyz)/2 − dz² is −0.04, with z along the axis of Vzz. These counts move charge from anions to cations, so they compare only between sites with like neighbours, and to about 0.03 electron. A positive imbalance makes Vzz more positive, but uneven p orbitals, which aren't counted, often outweigh it.", "The remaining notes are on the crystal's structure and ground state.", "In its magnetic order, a distortion shifts atoms by up to 0.01 Å, which is averaged out in the structure that is given."]}, "run_times": {"this_property": ["r²SCAN single point with electric field gradients (18 atoms, 144 k-points, spin-polarised): 3.9 min on 4 vCPUs (Intel Xeon).", "r²SCAN single point (18 atoms, 144 k-points, spin-polarised): 40 s on 16 vCPUs (AMD EPYC).", "Together these used 26 vCPU-minutes."]}}